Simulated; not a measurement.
{"series": "the step X–H + HF → X–F + H₂ (X is the site's own atom), at the dangling bonds in a stack of Al₂O₃ on In₀.₅Ga₀.₅As(110)", "what_changes": "the site", "about": "These values are gathered from the members' own records, and the series may have further members that aren't given here. A pair of members is compared in the methods that have both. The methods disagree on it if two put it in opposite orders, each by more than any stated margin, and it's otherwise too close to tell if one is within that margin. Signs are counted likewise. A percentage is null where the mean size is within the margin. Agreement between methods doesn't show that they're right.", "quantities": [{"quantity": "the barrier from the start, in eV", "methods_and_checks": ["Plane-wave PAW DFT, with waves that fade out about a cutoff of 510 eV and end at 561, the one k-point (¼, ¼, ¼) and 0.01 eV of Gaussian smearing. A learned potential proposed each route, and r²SCAN and HSE06 each relaxed its ends and its elastic band, unless a member's note says otherwise. The other hybrids are single points on HSE06's path, and the other functionals on r²SCAN's. Each member has its own lowest route, so the partner atoms can differ, as well as what the series changes. A route has a start and an end. Each is this route's own local minimum, with the reactants or the products side by side, and their lowest form can lie well under it. A site alone was relaxed once from the clean stack's structure, with no search for lower forms. Against 10 measured activation energies of H₂'s reaction with dangling bonds and of the H's loss, with zero-point terms, HSE06 was 0.35 eV off on average (16% of their size). That missed our marks, but beat predicting no change between like cases. The others' mean misses were: HISS 0.36 eV (17%), r²SCAN 0.39 eV (18%). At the Si and Ge of a channel, its barriers counted from H₂ in the gas were on average 0.33 eV too low (21%), and its energies to free an H atom 0.48 eV too high (18%). Some of the measured barriers count from H₂ dissolved in the oxide, which could move that first error by 0.1 eV (6%) either way. Those are all in Si, SiGe, SiC or SiO₂, and no other material's, passivant's or step's energy was checked. On Al₂O₃ on In₀.₅Ga₀.₅As(110): Its faces' As was allowed to bond to the film's metal but not to O, which sets a large dipole. Six As and two Ga atoms there are threefold. In HSE06 the film's bands, and probably its defects' levels with them, lie 1.5 eV lower against the channel than on a cation-terminated (001) face, and the barrier for electrons is 1.2 eV in place of 2.8. Measured barriers are nearer the latter."], "members": [{"member": "a dangling bond on As, backed by two Ga and one In, at H120, 1.1 Å into the In₀.₅Ga₀.₅As from interface 2, the lower (110) face of In₀.₅Ga₀.₅As under Al₂O₃", "note": "In HSE06 and r²SCAN the program warned that an end may lie above its minimum, which would make the barrier from it too low. In HSE06 the path passes a well of at least 0.48 eV, so it is more than one step, and only one of its tops was climbed. In HSE06 the path dips at least 0.23 eV under its start on that side of the top, so the barrier from that dip is higher. In HSE06 the path dips at least 0.48 eV under its end on that side of the top, so the barrier from that dip is higher. In r²SCAN the path passes a well of at least 0.52 eV, so it is more than one step, and only one of its tops was climbed. In r²SCAN the path dips at least 0.24 eV under its start on that side of the top, so the barrier from that dip is higher. In r²SCAN the path dips at least 0.52 eV under its end on that side of the top, so the barrier from that dip is higher.", "r²SCAN": 1.94, "r²SCAN+rVV10": 1.92, "RPBE": 1.86}, {"member": "a dangling bond on Ga, backed by three As, at H110, 1.2 Å into the In₀.₅Ga₀.₅As from interface 1, the upper (110) face of In₀.₅Ga₀.₅As under Al₂O₃", "note": "In HSE06 the start lies under 0.03 eV below the top, and so is hardly a minimum. In r²SCAN the start reacted as it relaxed, so it was relaxed again with Ga100–F264 and H263–H265 held apart, at about a learned potential's distance. It is no minimum, and energies that count from it depend on that distance. In r²SCAN the program warned that the band's barrier is doubtful. In r²SCAN no point of the path is higher than its start, which stands for the top.", "HSE06": 0.0, "HISS": 0.01, "r²SCAN": 0.0, "r²SCAN+rVV10": 0.0, "RPBE": 0.0}], "agreement": {"margin": 0.05, "all methods": {"on_each_member's_sign": {"agree": 1, "disagree": 0, "too_close_to_tell": 1}, "on_each_pair's_order": {"agree": 1, "disagree": 0}}, "r²SCAN+rVV10 against r²SCAN": {"on_each_member's_sign": {"agree": 1, "disagree": 0, "too_close_to_tell": 1}, "on_each_pair's_order": {"agree": 1, "disagree": 0}, "mean_difference": -0.01, "mean_absolute_difference_as_percent_of_the_mean_size": 1.0, "mean_absolute_difference_in_changes_between_members_as_percent_of_their_mean_size": 1.0}, "RPBE against r²SCAN": {"on_each_member's_sign": {"agree": 1, "disagree": 0, "too_close_to_tell": 1}, "on_each_pair's_order": {"agree": 1, "disagree": 0}, "mean_difference": -0.04, "mean_absolute_difference_as_percent_of_the_mean_size": 4.1, "mean_absolute_difference_in_changes_between_members_as_percent_of_their_mean_size": 4.1}}}, {"quantity": "the reverse barrier, in eV", "methods_and_checks": ["Plane-wave PAW DFT, with waves that fade out about a cutoff of 510 eV and end at 561, the one k-point (¼, ¼, ¼) and 0.01 eV of Gaussian smearing. A learned potential proposed each route, and r²SCAN and HSE06 each relaxed its ends and its elastic band, unless a member's note says otherwise. The other hybrids are single points on HSE06's path, and the other functionals on r²SCAN's. Each member has its own lowest route, so the partner atoms can differ, as well as what the series changes. A route has a start and an end. Each is this route's own local minimum, with the reactants or the products side by side, and their lowest form can lie well under it. A site alone was relaxed once from the clean stack's structure, with no search for lower forms. Against 10 measured activation energies of H₂'s reaction with dangling bonds and of the H's loss, with zero-point terms, HSE06 was 0.35 eV off on average (16% of their size). That missed our marks, but beat predicting no change between like cases. The others' mean misses were: HISS 0.36 eV (17%), r²SCAN 0.39 eV (18%). At the Si and Ge of a channel, its barriers counted from H₂ in the gas were on average 0.33 eV too low (21%), and its energies to free an H atom 0.48 eV too high (18%). Some of the measured barriers count from H₂ dissolved in the oxide, which could move that first error by 0.1 eV (6%) either way. Those are all in Si, SiGe, SiC or SiO₂, and no other material's, passivant's or step's energy was checked. On Al₂O₃ on In₀.₅Ga₀.₅As(110): Its faces' As was allowed to bond to the film's metal but not to O, which sets a large dipole. Six As and two Ga atoms there are threefold. In HSE06 the film's bands, and probably its defects' levels with them, lie 1.5 eV lower against the channel than on a cation-terminated (001) face, and the barrier for electrons is 1.2 eV in place of 2.8. Measured barriers are nearer the latter."], "members": [{"member": "a dangling bond on As, backed by two Ga and one In, at H120, 1.1 Å into the In₀.₅Ga₀.₅As from interface 2, the lower (110) face of In₀.₅Ga₀.₅As under Al₂O₃", "note": "In HSE06 and r²SCAN the program warned that an end may lie above its minimum, which would make the barrier from it too low. In HSE06 the path passes a well of at least 0.48 eV, so it is more than one step, and only one of its tops was climbed. In HSE06 the path dips at least 0.23 eV under its start on that side of the top, so the barrier from that dip is higher. In HSE06 the path dips at least 0.48 eV under its end on that side of the top, so the barrier from that dip is higher. In r²SCAN the path passes a well of at least 0.52 eV, so it is more than one step, and only one of its tops was climbed. In r²SCAN the path dips at least 0.24 eV under its start on that side of the top, so the barrier from that dip is higher. In r²SCAN the path dips at least 0.52 eV under its end on that side of the top, so the barrier from that dip is higher.", "r²SCAN": 0.76, "r²SCAN+rVV10": 0.76, "RPBE": 0.79}, {"member": "a dangling bond on Ga, backed by three As, at H110, 1.2 Å into the In₀.₅Ga₀.₅As from interface 1, the upper (110) face of In₀.₅Ga₀.₅As under Al₂O₃", "note": "In HSE06 the start lies under 0.03 eV below the top, and so is hardly a minimum. In r²SCAN the start reacted as it relaxed, so it was relaxed again with Ga100–F264 and H263–H265 held apart, at about a learned potential's distance. It is no minimum, and energies that count from it depend on that distance. In r²SCAN the program warned that the band's barrier is doubtful. In r²SCAN no point of the path is higher than its start, which stands for the top.", "HSE06": 0.73, "HISS": 0.79, "r²SCAN": 0.78, "r²SCAN+rVV10": 0.78, "RPBE": 0.76}], "agreement": {"margin": 0.05, "all methods": {"on_each_member's_sign": {"agree": 2, "disagree": 0}, "on_each_pair's_order": {"agree": 0, "disagree": 0, "too_close_to_tell": 1}}, "r²SCAN+rVV10 against r²SCAN": {"on_each_member's_sign": {"agree": 2, "disagree": 0}, "on_each_pair's_order": {"agree": 0, "disagree": 0, "too_close_to_tell": 1}, "mean_difference": 0.0, "mean_absolute_difference_as_percent_of_the_mean_size": 0.0, "mean_absolute_difference_in_changes_between_members_as_percent_of_their_mean_size": null}, "RPBE against r²SCAN": {"on_each_member's_sign": {"agree": 2, "disagree": 0}, "on_each_pair's_order": {"agree": 0, "disagree": 0, "too_close_to_tell": 1}, "mean_difference": 0.005, "mean_absolute_difference_as_percent_of_the_mean_size": 3.2, "mean_absolute_difference_in_changes_between_members_as_percent_of_their_mean_size": null}}}, {"quantity": "the reaction energy, in eV", "methods_and_checks": ["Plane-wave PAW DFT, with waves that fade out about a cutoff of 510 eV and end at 561, the one k-point (¼, ¼, ¼) and 0.01 eV of Gaussian smearing. A learned potential proposed each route, and r²SCAN and HSE06 each relaxed its ends and its elastic band, unless a member's note says otherwise. The other hybrids are single points on HSE06's path, and the other functionals on r²SCAN's. Each member has its own lowest route, so the partner atoms can differ, as well as what the series changes. A route has a start and an end. Each is this route's own local minimum, with the reactants or the products side by side, and their lowest form can lie well under it. A site alone was relaxed once from the clean stack's structure, with no search for lower forms. Against 10 measured activation energies of H₂'s reaction with dangling bonds and of the H's loss, with zero-point terms, HSE06 was 0.35 eV off on average (16% of their size). That missed our marks, but beat predicting no change between like cases. The others' mean misses were: HISS 0.36 eV (17%), r²SCAN 0.39 eV (18%). At the Si and Ge of a channel, its barriers counted from H₂ in the gas were on average 0.33 eV too low (21%), and its energies to free an H atom 0.48 eV too high (18%). Some of the measured barriers count from H₂ dissolved in the oxide, which could move that first error by 0.1 eV (6%) either way. Those are all in Si, SiGe, SiC or SiO₂, and no other material's, passivant's or step's energy was checked. On Al₂O₃ on In₀.₅Ga₀.₅As(110): Its faces' As was allowed to bond to the film's metal but not to O, which sets a large dipole. Six As and two Ga atoms there are threefold. In HSE06 the film's bands, and probably its defects' levels with them, lie 1.5 eV lower against the channel than on a cation-terminated (001) face, and the barrier for electrons is 1.2 eV in place of 2.8. Measured barriers are nearer the latter."], "members": [{"member": "a dangling bond on As, backed by two Ga and one In, at H120, 1.1 Å into the In₀.₅Ga₀.₅As from interface 2, the lower (110) face of In₀.₅Ga₀.₅As under Al₂O₃", "note": "In HSE06 and r²SCAN the program warned that an end may lie above its minimum, which would make the barrier from it too low. In HSE06 the path passes a well of at least 0.48 eV, so it is more than one step, and only one of its tops was climbed. In HSE06 the path dips at least 0.23 eV under its start on that side of the top, so the barrier from that dip is higher. In HSE06 the path dips at least 0.48 eV under its end on that side of the top, so the barrier from that dip is higher. In r²SCAN the path passes a well of at least 0.52 eV, so it is more than one step, and only one of its tops was climbed. In r²SCAN the path dips at least 0.24 eV under its start on that side of the top, so the barrier from that dip is higher. In r²SCAN the path dips at least 0.52 eV under its end on that side of the top, so the barrier from that dip is higher.", "r²SCAN": 1.17, "r²SCAN+rVV10": 1.16, "RPBE": 1.07}, {"member": "a dangling bond on Ga, backed by three As, at H110, 1.2 Å into the In₀.₅Ga₀.₅As from interface 1, the upper (110) face of In₀.₅Ga₀.₅As under Al₂O₃", "note": "In HSE06 the start lies under 0.03 eV below the top, and so is hardly a minimum. In r²SCAN the start reacted as it relaxed, so it was relaxed again with Ga100–F264 and H263–H265 held apart, at about a learned potential's distance. It is no minimum, and energies that count from it depend on that distance. In r²SCAN the program warned that the band's barrier is doubtful. In r²SCAN no point of the path is higher than its start, which stands for the top.", "HSE06": -0.73, "HISS": -0.79, "r²SCAN": -0.78, "r²SCAN+rVV10": -0.78, "RPBE": -0.76}], "agreement": {"margin": 0.05, "all methods": {"on_each_member's_sign": {"agree": 2, "disagree": 0}, "on_each_pair's_order": {"agree": 1, "disagree": 0}}, "r²SCAN+rVV10 against r²SCAN": {"on_each_member's_sign": {"agree": 2, "disagree": 0}, "on_each_pair's_order": {"agree": 1, "disagree": 0}, "mean_difference": -0.005, "mean_absolute_difference_as_percent_of_the_mean_size": 0.5, "mean_absolute_difference_in_changes_between_members_as_percent_of_their_mean_size": 0.5}, "RPBE against r²SCAN": {"on_each_member's_sign": {"agree": 2, "disagree": 0}, "on_each_pair's_order": {"agree": 1, "disagree": 0}, "mean_difference": -0.04, "mean_absolute_difference_as_percent_of_the_mean_size": 6.2, "mean_absolute_difference_in_changes_between_members_as_percent_of_their_mean_size": 6.2}}}, {"quantity": "the top's height over the separated reactants, with the site neutral, any molecule in the gas and any carrier at the band edge of In₀.₅Ga₀.₅As, in eV", "methods_and_checks": ["Plane-wave PAW DFT, with waves that fade out about a cutoff of 510 eV and end at 561, the one k-point (¼, ¼, ¼) and 0.01 eV of Gaussian smearing. A learned potential proposed each route, and r²SCAN and HSE06 each relaxed its ends and its elastic band, unless a member's note says otherwise. The other hybrids are single points on HSE06's path, and the other functionals on r²SCAN's. Each member has its own lowest route, so the partner atoms can differ, as well as what the series changes. A route has a start and an end. Each is this route's own local minimum, with the reactants or the products side by side, and their lowest form can lie well under it. A site alone was relaxed once from the clean stack's structure, with no search for lower forms. Against 10 measured activation energies of H₂'s reaction with dangling bonds and of the H's loss, with zero-point terms, HSE06 was 0.35 eV off on average (16% of their size). That missed our marks, but beat predicting no change between like cases. The others' mean misses were: HISS 0.36 eV (17%), r²SCAN 0.39 eV (18%). At the Si and Ge of a channel, its barriers counted from H₂ in the gas were on average 0.33 eV too low (21%), and its energies to free an H atom 0.48 eV too high (18%). Some of the measured barriers count from H₂ dissolved in the oxide, which could move that first error by 0.1 eV (6%) either way. Those are all in Si, SiGe, SiC or SiO₂, and no other material's, passivant's or step's energy was checked. On Al₂O₃ on In₀.₅Ga₀.₅As(110): Its faces' As was allowed to bond to the film's metal but not to O, which sets a large dipole. Six As and two Ga atoms there are threefold. In HSE06 the film's bands, and probably its defects' levels with them, lie 1.5 eV lower against the channel than on a cation-terminated (001) face, and the barrier for electrons is 1.2 eV in place of 2.8. Measured barriers are nearer the latter."], "members": [{"member": "a dangling bond on As, backed by two Ga and one In, at H120, 1.1 Å into the In₀.₅Ga₀.₅As from interface 2, the lower (110) face of In₀.₅Ga₀.₅As under Al₂O₃", "note": "In HSE06 and r²SCAN the program warned that an end may lie above its minimum, which would make the barrier from it too low. In HSE06 the path passes a well of at least 0.48 eV, so it is more than one step, and only one of its tops was climbed. In HSE06 the path dips at least 0.23 eV under its start on that side of the top, so the barrier from that dip is higher. In HSE06 the path dips at least 0.48 eV under its end on that side of the top, so the barrier from that dip is higher. In r²SCAN the path passes a well of at least 0.52 eV, so it is more than one step, and only one of its tops was climbed. In r²SCAN the path dips at least 0.24 eV under its start on that side of the top, so the barrier from that dip is higher. In r²SCAN the path dips at least 0.52 eV under its end on that side of the top, so the barrier from that dip is higher.", "r²SCAN": 1.92, "r²SCAN+rVV10": 1.74, "RPBE": 2.43}, {"member": "a dangling bond on Ga, backed by three As, at H110, 1.2 Å into the In₀.₅Ga₀.₅As from interface 1, the upper (110) face of In₀.₅Ga₀.₅As under Al₂O₃", "note": "In HSE06 the start lies under 0.03 eV below the top, and so is hardly a minimum. In r²SCAN the start reacted as it relaxed, so it was relaxed again with Ga100–F264 and H263–H265 held apart, at about a learned potential's distance. It is no minimum, and energies that count from it depend on that distance. In r²SCAN the program warned that the band's barrier is doubtful. In r²SCAN no point of the path is higher than its start, which stands for the top.", "HSE06": 0.05, "HISS": 0.04, "r²SCAN": -0.21, "r²SCAN+rVV10": -0.37, "RPBE": 0.4}], "agreement": {"margin": 0.05, "all methods": {"on_each_member's_sign": {"agree": 1, "disagree": 1}, "on_each_pair's_order": {"agree": 1, "disagree": 0}}, "r²SCAN+rVV10 against r²SCAN": {"on_each_member's_sign": {"agree": 2, "disagree": 0}, "on_each_pair's_order": {"agree": 1, "disagree": 0}, "mean_difference": -0.17, "mean_absolute_difference_as_percent_of_the_mean_size": 16.0, "mean_absolute_difference_in_changes_between_members_as_percent_of_their_mean_size": 0.9}, "RPBE against r²SCAN": {"on_each_member's_sign": {"agree": 1, "disagree": 1}, "on_each_pair's_order": {"agree": 1, "disagree": 0}, "mean_difference": 0.56, "mean_absolute_difference_as_percent_of_the_mean_size": 52.6, "mean_absolute_difference_in_changes_between_members_as_percent_of_their_mean_size": 4.7}}}]}